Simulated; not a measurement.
{"material": "AlN with Yb on 16.7% of the cation sites, stress-free", "wanted": "its permittivity, stiffness and piezoelectric constants", "series": ["AlN with 8 X on cation sites, in a cell of 48 formula units, stress-free: the element X changes", "AlN with n Yb on cation sites, in a cell of 48 formula units, stress-free: the number n changes"], "method": "Plane-wave PAW DFT in our DFT code, at 0 K, in a neutral periodic cell of 48 formula units, Al40Yb8N48, with a smooth cutoff centred at 570 eV (510 in HSE06). Structures were searched with the learned potential PET-MAD, and relaxed on the forces of r²SCAN+rVV10. The cations are in one fixed quasi-random arrangement. The cell's a and c are relaxed, and it keeps its hexagonal shape. The 4f shell of Yb is held in the core. Values in r²SCAN, PBEsol, LDA and HSE06 are each relaxed again in that functional, on its own lattice. Gaps are between the last filled and the first empty level on four k-points that include Γ, after a search for lower electronic states. Optical permittivities and Born charges are by perturbation theory, on k-points that our DFT code refines. The ions' harmonic response, the stiffness and the Berry phases are by finite differences on the k-point (¼, ¼, ¼), and in HSE06 on those four points.", "definitions": "Permittivities are relative and at fixed strain, stiffnesses are at fixed field, and piezoelectric constants are the proper ones. All are those of one domain, with no part from moving walls, hopping defects or a change of phase. Axis 3 is c, from a cation to the anion that it bonds along c, and the tensors are averaged about it. d33f = e33/C33 and e31f = e31 − e33·C13/C33 are a clamped film's, kt² = e33²/(e33² + ε₀·ε33·C33), and the sound speed is the longitudinal one at open circuit. The effective polar frequency is that at which one vibration with all the Born charges' strength would give the ions' part of the permittivity. The shifts are means along axis 3, for a field or a strain along it, and linearity is tested only there. Coordinations are Hoppe's effective ones.", "known_errors": ["Mean errors of r²SCAN+rVV10 against measurements at room temperature, with marks that were set beforehand: undoped wurtzites' stiffness, 5% on 15 values (mark 10%); undoped wurtzites' piezoelectric constants, 17% on 6 values (mark 20%); undoped wurtzites' static permittivity, 8% on 5 values (mark 15%); AlScN's stiffness, 5% on 14 values (mark 10%) and 8% on 6 changes with doping (mark 50%); AlScN's piezoelectric constants e, 10% on 11 values (mark 20%) and 22% on 2 changes with doping (mark 50%); AlScN's piezoelectric constants d, 13% on 7 values (mark 30%); d33 in wurtzite alloys other than AlScN, 57% on 4 values (mark 30%), which misses; their gain in d33, 37% on 6 changes with doping (mark 50%); AlN alloys' coupling, 36% on 7 values (mark 30%) and 65% on 2 changes with doping (mark 50%), which misses; AlN alloys' sound speed, 6% on 5 values (mark 7%) and 20% on 3 changes with doping (mark 50%); AlN alloys' static permittivity, 19% on 8 values (mark 20%); wurtzites' optical permittivity, 12% on 11 values (mark 10%) and 37% on 5 changes with doping (mark 50%), which misses.", "For AlN and its alloys alone, the sizes were off by these amounts: static permittivity −35 to +15% (9 values); constants e −13 to +24% (14 values); constants d −22 to +28% (9 values); coupling −4 to +94% (7 values); stiffness −16 to +14% (19 values); optical permittivity −6 to −3% (3 values).", "Most alloys' measured values are films' or resonators', and laboratories differ by up to about half, so that error may not all be the method's. Strained films, GaN's piezoelectric constants and hosts other than AlN, GaN and ZnO weren't checked against measurements.", "Against denser k-meshes, in three alloys, the semilocal permittivities, stiffnesses and e33 moved by 0.2% at most, and the shears' e by under 2%.", "In 8 polar cells VASP, along our DFT code's patterns of shifts, differed on average by 12.6% in the ions' part of ε33, 1.2% in e33 and 0.3% in C33.", "In 12 nitride alloys, the standard deviation between two or three quasi-random arrangements was 0 to 8% in e33, 1 to 12% in d33f and 0 to 5% in ε33."], "phases": {"wurtzite": {"static_permittivity_33": {"r²SCAN+rVV10": 10.84, "r²SCAN": 10.87, "PBEsol": 11.53, "LDA": 11.26, "HSE06": 10.85}, "static_permittivity_11": {"r²SCAN+rVV10": 8.67, "r²SCAN": 8.7, "PBEsol": 9.19, "LDA": 9.0, "HSE06": 8.6}, "optical_permittivity_33": {"r²SCAN+rVV10": 4.8, "r²SCAN": 4.78, "PBEsol": 5.25, "LDA": 5.16, "HSE06": 4.66}, "optical_permittivity_11": {"r²SCAN+rVV10": 4.63, "r²SCAN": 4.61, "PBEsol": 5.04, "LDA": 4.97, "HSE06": 4.5}, "e33_C_per_m2": {"r²SCAN+rVV10": 1.86, "r²SCAN": 1.81, "PBEsol": 1.94, "LDA": 2.02, "HSE06": 1.88}, "e31_C_per_m2": {"r²SCAN+rVV10": -0.72, "r²SCAN": -0.69, "PBEsol": -0.74, "LDA": -0.77, "HSE06": -0.72}, "e15_C_per_m2": {"r²SCAN+rVV10": -0.34, "r²SCAN": -0.32, "PBEsol": -0.35, "LDA": -0.37, "HSE06": -0.33}, "d33_pm_per_V": {"r²SCAN+rVV10": 9.9, "r²SCAN": 9.4, "PBEsol": 11.7, "LDA": 11.8, "HSE06": 10.1}, "d31_pm_per_V": {"r²SCAN+rVV10": -4.1, "r²SCAN": -3.9, "PBEsol": -4.8, "LDA": -4.8, "HSE06": -4.1}, "d15_pm_per_V": {"r²SCAN+rVV10": -3.3, "r²SCAN": -3.1, "PBEsol": -3.7, "LDA": -3.8, "HSE06": -3.3}, "d33f_pm_per_V": {"r²SCAN+rVV10": 6.43, "r²SCAN": 6.23, "PBEsol": 7.33, "LDA": 7.32, "HSE06": 6.57}, "e31f_C_per_m2": {"r²SCAN+rVV10": -1.5, "r²SCAN": -1.44, "PBEsol": -1.62, "LDA": -1.7, "HSE06": -1.52}, "thickness_coupling_kt2_percent": {"r²SCAN+rVV10": 11.1, "r²SCAN": 10.5, "PBEsol": 12.2, "LDA": 12.9, "HSE06": 11.4}, "C33_GPa": {"r²SCAN+rVV10": 289, "r²SCAN": 290, "PBEsol": 265, "LDA": 276, "HSE06": 286}, "C11_GPa": {"r²SCAN+rVV10": 330, "r²SCAN": 329, "PBEsol": 309, "LDA": 324, "HSE06": 329}, "C12_GPa": {"r²SCAN+rVV10": 142, "r²SCAN": 139, "PBEsol": 137, "LDA": 146, "HSE06": 140}, "C13_GPa": {"r²SCAN+rVV10": 122, "r²SCAN": 120, "PBEsol": 120, "LDA": 128, "HSE06": 122}, "C44_GPa": {"r²SCAN+rVV10": 102, "r²SCAN": 102, "PBEsol": 94, "LDA": 97, "HSE06": 102}, "sound_speed_along_c_km_per_s": {"r²SCAN+rVV10": 8.23, "r²SCAN": 8.22, "PBEsol": 7.95, "LDA": 8.05, "HSE06": 8.2}, "gap_eV": {"r²SCAN+rVV10": 4.11, "r²SCAN": 4.12, "PBEsol": 3.45, "LDA": 3.68, "HSE06": 4.83}, "lattice_constants_A": {"r²SCAN+rVV10": [3.212, 5.052], "r²SCAN": [3.216, 5.062], "PBEsol": [3.22, 5.055], "LDA": [3.194, 5.01], "HSE06": [3.217, 5.051]}, "what_explains_them_in_r²SCAN+rVV10": {"c_over_a": 1.573, "mean_u": 0.3868, "least_and_most_buckling_of_a_column_A": [0.25, 0.67], "volume_per_cation_site_A3": 22.57, "density_g_per_cm3": 4.806, "by_element": {"Al": {"coordination": 4.0, "bond_A": 1.904, "bader_charge_e": 2.49, "born_charge_11_33_e": [2.58, 2.7], "shift_against_N_pm_per_MV_per_cm": 0.24, "shift_against_N_pm_per_percent_of_strain": 0.89}, "Yb": {"coordination": 4.0, "bond_A": 2.168, "bader_charge_e": 1.92, "born_charge_11_33_e": [2.94, 3.23], "shift_against_N_pm_per_MV_per_cm": 0.4, "shift_against_N_pm_per_percent_of_strain": 2.47}, "N": {"coordination": 3.7, "bond_A": 1.922, "bader_charge_e": -2.4, "born_charge_11_33_e": [-2.64, -2.79]}}, "largest_shear_stress_that_the_held_shape_leaves_GPa": 0.6, "effective_polar_frequency_11_33_per_cm": [619, 535], "ions'_part_of_the_permittivity_33": {"linear": 6.04, "between fields of ±1 MV/cm": 6.03}, "with_the_ions_clamped": {"e33_C_per_m2": -0.47, "C33_GPa": 414}, "ions'_part_of_e33_C_per_m2": {"linear": 2.34, "between strains of ±0.5%": 2.34}}}}, "changes": {"from": "AlN, stress-free", "the wurtzite phase's static permittivity along c": {"r²SCAN+rVV10": 1.69, "r²SCAN": 1.7, "PBEsol": 1.74, "LDA": 1.73, "HSE06": 1.7, "methods_agree_on_the_sign": "yes"}, "the wurtzite phase's e33, in C/m²": {"r²SCAN+rVV10": 0.35, "r²SCAN": 0.35, "PBEsol": 0.35, "LDA": 0.38, "HSE06": 0.35, "methods_agree_on_the_sign": "yes"}, "the wurtzite phase's d33 with its plane clamped, in pm/V": {"r²SCAN+rVV10": 2.51, "r²SCAN": 2.42, "PBEsol": 2.85, "LDA": 2.89, "HSE06": 2.55, "methods_agree_on_the_sign": "yes"}, "the wurtzite phase's thickness coupling kt², in %": {"r²SCAN+rVV10": 4.3, "r²SCAN": 4.1, "PBEsol": 4.6, "LDA": 5.0, "HSE06": 4.3, "methods_agree_on_the_sign": "yes"}, "the wurtzite phase's C33, in GPa": {"r²SCAN+rVV10": -95, "r²SCAN": -94, "PBEsol": -89, "LDA": -95, "HSE06": -95, "methods_agree_on_the_sign": "yes"}}, "r²SCAN+rVV10_structure_of_the_wurtzite_phase": {"cell_A": [[9.637, 0.0, 0.0], [0.0, 11.128, 0.0], [0.0, 0.0, 10.104]], "fractional_positions": {"Al": "0.0026 0.0006 0.0000; 0.1627 0.2470 0.9984; 0.9977 0.1620 0.2487; 0.1609 0.4085 0.2468; 0.9930 0.0003 0.5009; 0.1560 0.2507 0.4988; 0.9972 0.1662 0.7496; 0.1607 0.4095 0.7536; 0.0083 0.5042 0.9958; 0.1582 0.7551 0.0030; 0.0039 0.6744 0.2500; 0.1567 0.9237 0.2476; 0.9944 0.4995 0.5073; 0.1538 0.7572 0.5019; 0.9958 0.6682 0.7501; 0.1572 0.9215 0.7544; 0.3282 0.9993 0.0023; 0.4993 0.2511 0.0056; 0.3291 0.1738 0.2455; 0.5073 0.4018 0.2510; 0.5057 0.2439 0.4950; 0.3290 0.1594 0.7532; 0.3300 0.4901 0.0135; 0.4978 0.7530 0.9984; 0.5047 0.9257 0.2540; 0.5100 0.7548 0.5096; 0.4991 0.9194 0.7505; 0.8339 0.2511 0.9947; 0.6707 0.1605 0.2554; 0.6749 0.9975 0.5032; 0.8336 0.2495 0.5059; 0.6683 0.1644 0.7445; 0.8400 0.4187 0.7540; 0.6647 0.4994 0.9982; 0.8443 0.7504 0.9972; 0.8399 0.9197 0.2545; 0.6770 0.5005 0.5109; 0.8353 0.7494 0.5067; 0.6762 0.6725 0.7537; 0.8411 0.9147 0.7474", "Yb": "0.3304 0.0034 0.4901; 0.5042 0.4040 0.7471; 0.3282 0.6722 0.2373; 0.3290 0.4928 0.4798; 0.3269 0.6710 0.7497; 0.6692 0.0014 0.9923; 0.8430 0.4135 0.2457; 0.6695 0.6728 0.2461", "N": "0.9977 0.0041 0.1885; 0.1583 0.2463 0.1865; 0.9948 0.1636 0.4408; 0.1335 0.4061 0.4316; 0.9977 0.0051 0.6896; 0.1632 0.2453 0.6916; 0.9982 0.1653 0.9383; 0.1668 0.4116 0.9434; 0.0254 0.5165 0.1810; 0.1478 0.7683 0.1862; 0.9969 0.6633 0.4418; 0.1418 0.9132 0.4329; 0.0030 0.5008 0.6974; 0.1414 0.7645 0.6883; 0.0038 0.6657 0.9369; 0.1651 0.9189 0.9442; 0.3307 0.0051 0.2013; 0.5047 0.2390 0.1934; 0.3288 0.1938 0.4312; 0.5293 0.4058 0.4442; 0.3265 0.9952 0.7051; 0.4962 0.2191 0.6792; 0.3326 0.1668 0.9453; 0.4952 0.4162 0.9599; 0.3353 0.4730 0.2084; 0.5006 0.7765 0.1791; 0.3324 0.6905 0.4627; 0.5215 0.9116 0.4408; 0.3157 0.4872 0.6912; 0.5203 0.7596 0.6954; 0.3281 0.6607 0.9755; 0.4796 0.9104 0.9351; 0.6722 0.9994 0.2073; 0.8323 0.2293 0.1820; 0.6727 0.1623 0.4451; 0.8341 0.4150 0.4616; 0.6725 0.9981 0.6998; 0.8332 0.2517 0.6949; 0.6638 0.1894 0.9296; 0.8388 0.4197 0.9485; 0.6525 0.4905 0.1818; 0.8534 0.7625 0.1840; 0.6698 0.6645 0.4612; 0.8348 0.9131 0.4458; 0.6860 0.5102 0.6992; 0.8369 0.7518 0.6940; 0.6693 0.6695 0.9482; 0.8554 0.9082 0.9328"}}, "run_times": ["one phase's search with PET-MAD, and its r²SCAN+rVV10 relaxations in our DFT code (96 atoms): 149 s on 4 vCPUs (AMD EPYC).", "one phase's search with PET-MAD, and its r²SCAN+rVV10 relaxations in our DFT code (96 atoms): 134 s on 8 vCPUs (AMD EPYC).", "r²SCAN+rVV10 relaxations and responses to fields and strains, for 1 phase, in our DFT code (96 atoms): 865 s on 8 vCPUs (AMD EPYC).", "the phases relaxed again in r²SCAN, in our DFT code, with steps from PET-MAD (96 atoms): 56 s on 4 vCPUs (AMD EPYC).", "r²SCAN relaxations and responses to fields and strains, for 1 phase, in our DFT code (96 atoms): 563 s on 8 vCPUs (AMD EPYC).", "the phases relaxed again in PBEsol, in our DFT code, with steps from PET-MAD (96 atoms): 37 s on 4 vCPUs (AMD EPYC).", "PBEsol relaxations and responses to fields and strains, for 1 phase, in our DFT code (96 atoms): 433 s on 8 vCPUs (AMD EPYC).", "the phases relaxed again in LDA, in our DFT code, with steps from PET-MAD (96 atoms): 51 s on 4 vCPUs (AMD EPYC).", "LDA relaxations and responses to fields and strains, for 1 phase, in our DFT code (96 atoms): 308 s on 8 vCPUs (AMD EPYC).", "HSE06 relaxations and responses to fields and strains, for 1 phase, in our DFT code (96 atoms): 128 s on one H200."]}